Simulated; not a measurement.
{"formula": "La4CoPt", "space_group": "C2/c", "property": "orbital make-up of the electronic states", "method": {"name": "r²SCAN, with Löwdin's projections of the states", "program": "our DFT code", "known_error": "In our tests on 61 crystals, our DFT code and VASP agreed within 0.05 eV on a centre and 1 point on a share nine times in ten, but another choice of orbitals often changes a share by 10 to 60% of itself, and typically moves a centre by 0.1 eV, or by 0.3 for an early metal's d and 0.7 for a metal's p."}, "notes": ["Our DFT code projects the states on free atoms' orbitals, made orthogonal by Löwdin's method, and our own script averages over energy, so counts and shares are approximate.", "A shell's centre is the mean energy of the middle 80% of its filled states, over all its element's atoms, and its marks are the means around their 10% and 90% points. Its count includes its share of the bonds, so a formally empty shell has one too.", "Energies are from the Fermi level, and states are counted down to −12 eV, or −17 for La 5d. A shell may have gaps between its marks, so its centre is a mean and needn't be a level. Weight in a distant band can pull a mark far out, and the centre too.", "Densities of states are of both spins, and are converged to about 5%, except beside narrow peaks and in dips. Those at the Fermi level are averaged over about 0.1 eV, so beside a steep edge they take in its tail.", "The rest of the states lies in shells that aren't named, such as most elements' outer s, or in no orbital, as between the atoms. Most metals' empty p shells aren't projected on, so their neighbours' counts and shares take in part of that weight.", "The d shell of La is wide enough to take in part of the neighbours' states, so its weight in the filled states and at the Fermi level can be too high.", "The f shell of La is empty in the free atom, so its count is mixed in from other states, and its weight in the filled states and at the Fermi level depends much on the projection.", "These states are calculated without spin–orbit coupling, which would split Pt 5d.", "The remaining notes are on the crystal's structure and ground state.", "r²SCAN puts the magnetic metals Cr, Fe and Co too low in energy beside many of their compounds, so one that has been made can seem unstable, most of all where that element is among its competing phases."], "values": {"filled_shells": {"La 5d": {"electrons_per_atom": 2.2, "centre_eV": -1.66, "lower_mark_eV": -3.8, "upper_mark_eV": -0.3}, "La 4f": {"electrons_per_atom": 0.2, "centre_eV": -1.7, "lower_mark_eV": -3.6, "upper_mark_eV": -0.2}, "Co 3d": {"electrons_per_atom": 7.9, "centre_eV": -1.84, "lower_mark_eV": -2.4, "upper_mark_eV": -1.1}, "Pt 5d": {"electrons_per_atom": 8.9, "centre_eV": -3.6, "lower_mark_eV": -3.8, "upper_mark_eV": -3.1}}, "states_at_the_fermi_level_per_eV_per_atom": 0.74, "mean_states_per_eV_per_atom_in_ranges_from_the_fermi_level": {"−1.5 to 0 eV": 0.92, "−0.3 to 0 eV": 0.84, "0 to 0.3 eV": 0.9, "0 to 1.5 eV": 1.26}, "shares_at_the_fermi_level_percent": {"La 5d": 66, "Co 3d": 7, "La 4f": 7, "Pt 5d": 2, "the rest": 18}, "states_at_the_fermi_level_per_eV_per_atom_of_its_element": {"La 5d": 0.73, "La 4f": 0.075, "Co 3d": 0.31, "Pt 5d": 0.099}}, "structure": {"cell": {"a": 14.82, "b": 7.071, "c": 7.248, "beta": 109.53}, "sites": [["La", "8f", 0.1246, 0.0482, 0.0349], ["La", "8f", 0.1302, 0.4577, 0.644], ["Co", "4c", 0.25, 0.25, 0], ["Pt", "4e", 0, 0.264, 0.25]], "relaxed_in": "r²SCAN", "starting_structure": "a calculated one from the Alexandria database"}, "ground_state": {"method": "r²SCAN", "program": "our DFT code", "energy_above_hull_meV_per_atom": 54, "magnetic_order": "none"}, "notes_on_the_results": {"notes": ["Within 1.5 eV of the Fermi level the density of states, per eV and atom and averaged over about 0.1 eV, is highest (1.91) at the upper end of that range. Within 1.5 eV of the Fermi level it is lowest (0.71) at +0.05 eV."]}, "run_times": {"this_property": ["Our DFT code, r²SCAN single point with density of states (12 atoms, 180 k-points, 1,210-point k-mesh for the density of states): 66 s on 16 vCPUs (AMD EPYC)."]}}